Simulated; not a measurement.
{"formula": "Sn2P2Se6", "space_group": "P2_1/c", "property": "relaxed structure and ground state", "method": {"name": "r²SCAN+D3", "program": "dft", "in_general": "The crystal is relaxed with density functional theory in a plane-wave PAW code, using r²SCAN+D3, with spin. That is r²SCAN, a meta-GGA functional, with the D3(BJ) correction for dispersion forces. DFT starts from a learned potential's guess (PET-MAD or PET-OMat) where that lies near the starting structure, and from the starting structure too where the guess goes far. A few collinear magnetic orders are tried wherever a moment survives, and the relaxation keeps the starting symmetry unless such an order lowers it. All this is at 0 K, for perfectly ordered crystals, without zero-point energy, spin–orbit coupling or a Hubbard U. D3 adds an attraction between pairs of atoms, whose strength goes by their elements and their numbers of neighbours. It is used with Becke–Johnson damping and without its three-body term. D4 has one, but its pair terms differ too, since they depend on charges and have other fitted numbers. In the binding between layers, chains or molecules, that difference outweighed the triples in about half of 38 crystals that we compared. For some elements the pairs' strength can change abruptly with the number of neighbours, which put steps of up to 75 meV per atom in the energies of their measured crystals as we scaled the cells. Such steps turned up with Cr, Mn, Fe, Co, Ni, Ge, Mo, Tc, Ru, Pd, In, Sn, W, Re, Tl and Pb, though seldom with some of them."}, "notes": ["The dispersion term of r²SCAN+D3 can change abruptly with an atom's number of neighbours. As we scaled measured crystals' cells, this put steps of up to 6 meV per atom in the energies of some with Sn. We didn't check this crystal or its elements' references for such a step. One could make its cell and energy wrong.", "Its formula, as written here, counts as 2 formula units."], "values": {"volume_Å3_per_atom": 25.85, "density_g_per_cm3": 4.97, "formation_energy_eV_per_atom": -0.293, "band_gap_eV": 1.39, "least_direct_gap_eV": 1.53, "magnetic_order": "none"}, "structure": {"cell": {"a": 6.85, "b": 7.678, "c": 11.902, "beta": 124.34}, "sites": [["Sn", "4e", 0.2491, 0.1292, 0.2896], ["P", "4e", 0.1222, 0.606, 0.0674], ["Se", "4e", 0.1044, 0.1884, 0.9411], ["Se", "4e", 0.2911, 0.698, 0.9649], ["Se", "4e", 0.3778, 0.0063, 0.7668]], "relaxed_in": "r²SCAN+D3", "starting_structure": "a measured one from the Crystallography Open Database", "before_relaxation": {"space_group": "P2_1/c", "cell": {"a": 6.81, "b": 7.679, "c": 11.706, "beta": 124.47}, "sites": [["Sn", "4e", 0.2158, 0.1251, 0.254], ["P", "4e", 0.1249, 0.6062, 0.0649], ["Se", "4e", 0.1083, 0.1916, 0.944], ["Se", "4e", 0.2862, 0.6979, 0.9585], ["Se", "4e", 0.3787, 0.0075, 0.7693]]}}, "measured": ["Measured at an unlisted temperature: a = 6.810 Å, b = 7.679 Å, c = 11.706 Å and β = 124.47° (Soviet Physics, Crystallography 33, 761, 1988; COD 1540830). The relaxed volume is 2.4% larger. In the measured cell, the relaxed fractional coordinates put the farthest atom 0.34 Å from its measured place."], "notes_on_the_results": {"notes": ["Relaxed Sn₂P₂Se₆ (its formula unit is taken as SnPSe₃): space group P2_1/c, 20 atoms in the primitive cell, 25.85 Å³ per atom, 4.97 g/cm³", "Neighbours: Sn has 7 Se at 2.87 to 3.46 Å [1 more Se at 3.71 Å]. P has 3 Se (2 at 2.18 and 1 at 2.22 Å) and 1 P at 2.23 Å. Se1 has 1 P at 2.18 Å and 2 Sn at 2.87 and 3.44 Å. Se2 has 1 P at 2.22 Å and 3 Sn (1 at 2.89, 1 at 3.17 and 1 at 3.46 Å). Se3 has 1 P at 2.18 Å and 2 Sn at 2.99 and 3.16 Å. The shortest Sn–P distance is 3.63 Å.", "DFT ends in this structure both from the starting structure and from a learned potential's guess.", "Formation energy: −0.293 eV per atom, from grey Sn (space group Fd-3m), black P (space group Cmce; measured enthalpies usually start from red P or else from white P, which lies higher) and trigonal Se (space group P3_121).", "Magnetism: no moments survive from a start with parallel spins.", "Band gap (r²SCAN+D3): 1.39 eV, indirect, from a point near k = (0, 0.3, 0) to a point near k = (0.43, 0.02, −0.78). The least direct gap is 1.53 eV, at a point near k = (0.44, 0.01, −0.73). Here k is in the reciprocal axes of the conventional cell."]}, "run_times": {"this_calculation": ["r²SCAN+D3 single point, 2 runs (20 atoms): 13 s (72 k-points) and 14 s (24 k-points, spin-polarised) on 16 vCPUs (Intel Xeon).", "r²SCAN+D3 single point (20 atoms, 24 k-points, spin-polarised): 47 s on 4 vCPUs (AMD EPYC).", "r²SCAN+D3 relaxation, 2 runs (20 atoms): 11 s (12 k-points, 7 steps) and 25 s (24 k-points, 13 steps) on 16 vCPUs (Intel Xeon).", "r²SCAN+D3 single point with band energies, 5 runs (20 atoms, 24 k-points): from 7 s (bands at 17 k-points) to 19 s (bands at 71 k-points) on 16 vCPUs, summing to 63 s.", "s-dftd3, D3 dispersion energies at several volumes (20 atoms): 1 s on 4 vCPUs (AMD EPYC).", "Together these used 37 vCPU-minutes."]}}